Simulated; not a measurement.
{"formula": "InVF6", "space_group": "P-31c", "property": "refractive index and optical absorption", "method": {"name": "r²SCAN+U by independent particles, moved to HSE06's gap, without excitons, local fields, phonons or spin–orbit coupling", "program": "dft", "known_error": "We have no test on magnets, and in our tests on 54 other crystals with direct gaps over 1.2 eV, it missed the refractive index measured below the gap by 3% on average."}, "notes": ["In a magnet one shift for all transitions is crude, and those within an ion's own shell, which colour many such crystals, are missing.", "Spin–orbit coupling, which is left out, may change the gap and this spectrum.", "The onsets share the error of HSE06's gap. In our tests on 44 magnetic insulators of 3d metals, HSE06 missed the measured gap, mostly an edge of absorption, by 0.7 eV on average, and was usually too wide.", "The remaining notes are on the crystal's structure and ground state.", "In our tests on five chlorides and bromides, the gap in r²SCAN with a U was up to 1.5 eV too narrow. We have tested no fluoride, whose gap may be several eV too narrow.", "r²SCAN+U can choose the wrong magnetic order, or give one to a crystal that really has none."], "caution": "The crystal's structure or ground state is in some doubt; see the notes after the results.", "structure": {"cell": {"a": 5.061, "c": 9.472}, "sites": [["In", "2c", "1/3", "2/3", 0.25], ["V", "2b", 0, 0, 0], ["F", "12i", 0.0181, 0.3201, 0.1202]], "relaxed_in": "r²SCAN+U (U = 1 eV on V)", "starting_structure": "a calculated one from the Alexandria database"}, "values": {"refractive_index_at_long_wavelengths": 1.52, "electronic_permittivity": 2.3, "refractive_index_at_589_nm": 1.53, "birefringence_at_long_wavelengths": 0.008, "birefringence_at_589_nm": 0.008, "abbe_number": 65, "onset_of_direct_absorption_at_1_per_μm_eV": 5.25, "onset_above_band_gap_eV": 1.55, "onset_of_direct_absorption_at_10_per_μm_eV": 7.23, "direct_absorption_at_589_nm_per_μm": 0, "efficiency_of_an_ideal_solar_cell_0.5_μm_thick_by_direct_absorption_percent": 0.1}, "ground_state": {"method": "r²SCAN+U", "program": "dft", "energy_above_hull_meV_per_atom": 7, "magnetic_order": "ferromagnetic", "kind_of_order_is_decided_in_this_method": false}, "notes_on_the_results": {"notes": ["Every transition is moved up by 1.84 eV, which makes the least direct gap 3.71 eV, as in HSE06. That is also its band gap, to within 0.02 eV.", "The transition across r²SCAN+U's least direct gap, at Γ, is forbidden or nearly so: its Kane energy 2|p|²/m is under 0.01 eV. No transition at that point up to 3.0 eV higher has a mean Kane energy of 1 eV.", "Direct absorption that is under 1 per μm, but can still matter in a thick piece, begins at the least direct gap of 3.71 eV.", "The polarisations' onsets lie close together: their spread, from where one reaches 1 per μm to where all do, is 0.01 eV.", "Up to 11 eV, the mean ε₂, smoothed by 0.1 eV, has peaks of 0.22 at 5.5 eV, 0.82 at 7.4 eV and 2.8 at 10.7 eV.", "The remaining notes are on the crystal's structure and ground state.", "The magnetic order is undecided, since the lowest states are too close to rank with confidence."]}, "run_times": {"this_property": ["HSE06 single point with band energies (16 atoms, 48 k-points, bands at 2 k-points, spin-polarised): 47 s on 16 vCPUs (AMD EPYC).", "r²SCAN+U single point with independent-particle optics (16 atoms, 256 k-points, 127 bands, k·p interpolation between the k-points, spin-polarised): 29 s on 16 vCPUs (AMD EPYC).", "r²SCAN+U single point with independent-particle optics (16 atoms, 256 k-points, 1 k-point for the optics, 33 empty bands, spin-polarised): 27 s on 16 vCPUs (AMD EPYC).", "Together these used 27 vCPU-minutes."]}}